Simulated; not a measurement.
{"subject": "a clean grain boundary", "material": "HfO2 (monoclinic)", "boundary": "(001) twin boundary", "method": "Plane-wave PAW DFT in our DFT code, at 0 K, without vibrations or spin–orbit coupling. The cell is a periodic bicrystal of 84 atoms, with two equivalent boundaries about 18 Å apart. r²SCAN relaxed its atoms (to 0.01 eV/Å, from a shaken start in place of the program's test for saddles) and its third vector, with the other two held at r²SCAN's bulk lattice. The boundary's energy is the bicrystal's excess over the perfect crystal, on the same k-points in the plane. The work of separation is the energy to part one boundary into two faces in the same repeat, so it has no plastic work and no larger reconstruction. The faces are as the cut leaves them, and may keep part of the boundary. r²SCAN relaxed the faces on a coarser mesh, and their energy is on the bicrystal's. The values in HSE06 and PBEsol are single points on r²SCAN's structures, scaled evenly to each method's own bulk volume. The bicrystal's mesh has 16 k-points (12 in HSE06), a Gaussian smearing of 0.01 eV is extrapolated to none, and the smooth cutoff's middle is 540 eV in r²SCAN, 510 eV in HSE06 and 510 eV in PBEsol. The search for lower electronic states was on for these energies.", "search": "Potentials only proposed the structures. 1,530 trials, many with annealing, varied the grains' slide and the boundary's number of atoms, in repeats of up to 4 coincidence cells, at the crystal's own composition. Most ran on the learned potential NEP89, and the learned potential PET-MAD ranked the best. The first two searches, which were independent, ended on the same energy. r²SCAN relaxed 3 candidates, and this is the lowest that ended soundly, or the simplest within 0.003 J/m² plus 0.7% of it. The cut is the weakest that the potential found among 23 flat and wavy ones.", "lab_check": "Too few measurements could be compared to pass or fail our energies of oxides' boundaries. The mean error of r²SCAN was 0.83 J/m² for 2 loosely measured polycrystals, MgO and Al₂O₃ (45% of their size). Two or three ordered boundaries stood for each.", "our_tests": "These are of samples from all our crystals. Of 62 boundaries searched again, about three times as long and from other seeds, 4 fell by 3 to 5% in energy and no other by over 1%. In 30, grains 1.7 times as thick changed the energy by 1.3% on average (at most 6.5%), and the excess volume by 0.03 Å (10% of its mean). Relaxing 13 again, with no symmetry and the program's own tolerances and test for saddles, left 12 within 0.5%, while one grain of the other transformed. On six, VASP's r²SCAN was within 3% of our DFT code's in the work of separation, and in the energy within 4%, or 0.003 J/m² for a twin of 0.02.", "doubts": ["Its work of separation is an upper bound, as a larger repeat or a further search may find a weaker cut.", "Some of these results are doubtful; see the notes after them."], "geometry": {"relation": "The upper grain is the lower one turned by 180° about the boundary's normal.", "disorientation_deg": 180, "lower_grain's_directions": {"x": "[100]", "y": "[010]"}, "r²SCAN_lattice_constants_A": [5.113, 5.182, 5.295], "r²SCAN_beta_deg": 99.5, "space_group": "P2₁/c", "in_series": ["twins by 180° about the boundary's normal"]}, "boundary_energy_J_m2": {"r²SCAN": 0.522, "HSE06": 0.516, "PBEsol": 0.518}, "work_of_separation_J_m2": {"r²SCAN": 2.94, "HSE06": 2.71, "PBEsol": 2.81}, "agreement": "The methods agree on the sign of the boundary's energy, and span 1% of r²SCAN's value. The methods agree on the sign of the work of separation, and span 8% of r²SCAN's value.", "r²SCAN_form": {"about": "A bond joins unlike atoms within 2.81 Å, so any between like atoms go uncounted. An atom is disturbed if its nearest shells, of twelve or more atoms, lie, as a root mean square, over a tenth of the shortest bond from their places in either grain. A hole's radius is the distance from its middle to the nearest nucleus. Counts are for one boundary.", "excess_volume_A3_per_A2": 0.12, "repeat_in_coincidence_cells": 1, "repeat's_area_A2": 26.5, "the_boundary's_plane_is": "no mirror or glide plane", "disturbed_atoms_per_nm2": 52.8, "net_bonds_missing_per_nm2": 0.0, "bonds_cut_in_separation_per_nm2": 22.6, "shortest_distances_A": {"bicrystal": {"Hf–Hf": 3.3, "Hf–O": 2.0, "O–O": 2.5}, "bulk": {"Hf–Hf": 3.31, "Hf–O": 2.04, "O–O": 2.53}}, "roomiest_hole's_radius_A": {"bicrystal": 2.12, "bulk": 2.03}}, "r²SCAN_sites": {"about": "The 12 most disturbed of the boundary's unlike sites, and then the bulk's. The bulk's charges and moments are each element's mean.", "columns": ["element", "height_over_the_boundary_A", "in_each_repeat", "bonds", "shortest_bond_A", "mean_bond_A", "voronoi_volume_A3", "bader_charge_e"], "rows": [["Hf", 0.0, 1, 6, 2.0, 2.07, 9.6, 2.69], ["O", 0.68, 2, 3, 2.0, 2.07, 12.7, -1.33], ["Hf", 0.0, 1, 8, 2.03, 2.24, 9.3, 2.75], ["O", 1.92, 2, 3, 2.03, 2.11, 13.3, -1.34], ["O", 1.49, 2, 4, 2.13, 2.22, 12.5, -1.38], ["O", 1.16, 2, 4, 2.08, 2.21, 12.2, -1.39], ["O", 3.25, 2, 3, 2.03, 2.07, 13.0, -1.34], ["O", 4.66, 2, 3, 2.04, 2.08, 13.4, -1.35], ["Hf", 2.42, 2, 7, 2.03, 2.16, 9.3, 2.73], ["O", 5.84, 2, 3, 2.03, 2.07, 13.1, -1.34], ["Hf", 2.82, 2, 7, 2.03, 2.16, 9.3, 2.73], ["O", 7.32, 2, 3, 2.03, 2.08, 13.3, -1.34], ["Hf", "bulk", null, 7, 2.04, 2.15, 9.2, 2.73], ["O", "bulk", null, 4, 2.14, 2.2, 12.2, -1.36], ["O", "bulk", null, 3, 2.04, 2.08, 13.2, -1.36]]}, "band_edges_eV": {"about": "The bicrystal's levels are of its sampled k-points alone, which can miss their extremes by tenths of an eV, and a level within about 0.05 eV of an edge can't be told from it. The grains' edges are the perfect crystal's, aligned by the potentials at the atoms in their middles, and where the grains differ, the edge nearer to midgap is taken, and their offset alone narrows the cell's gap. A level beyond its edge, or a gap wider than the crystal's, comes from that sampling or the thin grains, and means only that no level was found in the gap there.", "r²SCAN": {"gap": 4.79, "the_perfect_crystal's_gap": 4.59, "highest_filled_level_over_the_valence_edge": -0.07, "lowest_empty_level_over_the_conduction_edge": 0.14}, "HSE06": {"gap": 5.9, "the_perfect_crystal's_gap": 5.68, "highest_filled_level_over_the_valence_edge": -0.07, "lowest_empty_level_over_the_conduction_edge": 0.15}, "PBEsol": {"gap": 4.22, "the_perfect_crystal's_gap": 3.97, "highest_filled_level_over_the_valence_edge": -0.07, "lowest_empty_level_over_the_conduction_edge": 0.18}}, "r²SCAN_other_forms": [{"repeat_in_coincidence_cells": 1, "boundary_energy_J_m2": 0.591, "excess_volume_A3_per_A2": 0.09}, {"repeat_in_coincidence_cells": 1, "boundary_energy_J_m2": 0.737, "excess_volume_A3_per_A2": 0.28}], "r²SCAN_structure": {"about": "The relaxed bicrystal, in Cartesian Å. One boundary lies at z = 18.40, and the other at about 0.", "cell": [[5.113, 0.0, 0.0], [0.0, 5.182, 0.0], [0.0, -0.784, 36.793]], "atoms": ["Hf 2.67 0.20 0.00", "Hf 0.33 2.79 0.00", "O 4.08 4.10 0.68", "O 1.13 1.26 1.16", "O 1.46 3.83 1.49", "O 3.50 1.05 1.92", "Hf 5.06 4.99 2.42", "Hf 2.24 2.36 2.82", "O 3.84 3.59 3.25", "O 0.65 1.28 3.79", "O 1.09 3.93 4.09", "O 3.01 1.61 4.66", "Hf 4.66 2.82 5.05", "Hf 1.77 0.21 5.47", "O 3.43 4.23 5.84", "O 0.21 1.32 6.43", "O 0.67 3.85 6.71", "O 2.55 0.94 7.32", "Hf 4.22 4.96 7.67", "Hf 1.33 2.37 8.10", "O 3.01 3.52 8.44", "O 4.88 1.26 9.07", "O 0.23 3.92 9.33", "O 2.11 1.66 9.95", "Hf 3.78 2.81 10.30", "Hf 0.89 0.22 10.72", "O 2.56 4.25 11.07", "O 4.44 1.33 11.69", "O 4.91 3.86 11.96", "O 1.68 0.95 12.56", "Hf 3.34 -0.21 12.93", "Hf 0.45 2.36 13.35", "O 2.10 3.57 13.74", "O 4.02 1.25 14.30", "O 4.47 3.90 14.61", "O 1.28 1.59 15.15", "Hf 2.87 2.82 15.57", "Hf 0.06 0.19 15.97", "O 1.62 4.13 16.48", "O 3.65 1.35 16.91", "O 3.98 3.92 17.24", "O 1.03 1.09 17.71", "Hf 2.44 -0.20 18.40", "Hf 4.78 2.39 18.40", "O 1.03 3.70 19.08", "O 3.98 0.87 19.55", "O 3.65 3.44 19.88", "O 1.62 0.66 20.31", "Hf 0.06 4.59 20.82", "Hf 2.87 1.97 21.22", "O 1.28 3.20 21.65", "O 4.47 0.89 22.18", "O 4.02 3.54 22.49", "O 2.10 1.22 23.05", "Hf 0.45 2.43 23.45", "Hf 3.34 -0.18 23.86", "O 1.68 3.84 24.23", "O 4.91 0.93 24.83", "O 4.44 3.46 25.10", "O 2.56 0.54 25.72", "Hf 0.89 4.57 26.07", "Hf 3.78 1.98 26.49", "O 2.11 3.13 26.84", "O 0.23 0.87 27.46", "O 4.88 3.53 27.73", "O 3.01 1.27 28.35", "Hf 1.33 2.42 28.70", "Hf 4.22 -0.17 29.12", "O 2.55 3.85 29.47", "O 0.67 0.94 30.09", "O 0.21 3.47 30.36", "O 3.43 0.56 30.95", "Hf 1.77 -0.61 31.33", "Hf 4.66 1.97 31.74", "O 3.01 3.18 32.14", "O 1.09 0.86 32.70", "O 0.65 3.51 33.01", "O 3.84 1.20 33.54", "Hf 2.24 2.43 33.97", "Hf 5.06 -0.20 34.37", "O 3.50 3.74 34.87", "O 1.46 0.96 35.31", "O 1.13 3.53 35.64", "O 4.08 0.69 36.11"]}, "notes_on_the_results": {"doubts": ["The grains are distorted even in their middles (an atom's neighbours lie up to 0.14 Å from their places), so the two boundaries interact. ", "Its other forms may differ from it only in their grains' thickness."]}, "run_times": ["search for the boundary's low forms, on the learned potential NEP89 (in LAMMPS) and the learned potential PET-MAD, 2 runs: 1,232 to 1,618 s each on 16 vCPUs (AMD EPYC).", "r²SCAN relaxation of the bulk, in our DFT code (12 atoms): 27 s on 16 vCPUs (AMD EPYC).", "r²SCAN relaxation of one form of the boundary, with single points of it and of the perfect crystal, in our DFT code, 3 runs (72 to 84 atoms): 64 to 78 s each on 16 vCPUs (AMD EPYC).", "choice of the supercell (336 atoms): 2 s on 16 vCPUs (AMD EPYC).", "r²SCAN relaxation of the boundary's supercell, in our DFT code, 2 runs (336 atoms): 56 to 197 s each on 16 vCPUs (AMD EPYC).", "search for the weakest cut, on the learned potential PET-MAD (84 atoms): 138 s on 16 vCPUs (AMD EPYC).", "r²SCAN relaxation and single point of the cleaved cell, in our DFT code (84 atoms): 264 s on 16 vCPUs (AMD EPYC).", "r²SCAN single points of the bicrystal and the perfect crystal, in our DFT code, 3 runs (72 to 84 atoms): 138 to 206 s each on 16 vCPUs (AMD EPYC).", "HSE06 relaxation of the bulk, in our DFT code (12 atoms): 187 s on 16 vCPUs (AMD EPYC).", "HSE06 single points of the bicrystal and the perfect crystal, in our DFT code (84 atoms): 117 s on one H200.", "HSE06 single point of the cleaved cell, in our DFT code (84 atoms): 72 s on one H200.", "PBEsol relaxation of the bulk, in our DFT code (12 atoms): 27 s on 16 vCPUs (AMD EPYC).", "PBEsol single points of the bicrystal and the perfect crystal, in our DFT code (84 atoms): 82 s on 16 vCPUs (AMD EPYC).", "PBEsol single point of the cleaved cell, in our DFT code (84 atoms): 113 s on 16 vCPUs (AMD EPYC)."]}